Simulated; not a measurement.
{"formula": "CaRh6Zn5", "space_group": "Immm", "property": "orbital make-up of the electronic states", "method": {"name": "r²SCAN, with Löwdin's projections of the states", "program": "our DFT code", "known_error": "In our tests on 61 crystals, our DFT code and VASP agreed within 0.05 eV on a centre and 1 point on a share nine times in ten, but another choice of orbitals often changes a share by 10 to 60% of itself, and typically moves a centre by 0.1 eV, or by 0.3 for an early metal's d and 0.7 for a metal's p."}, "notes": ["Our DFT code projects the states on free atoms' orbitals, made orthogonal by Löwdin's method, and our own script averages over energy, so counts and shares are approximate.", "A shell's centre is the mean energy of the middle 80% of its filled states, over all its element's atoms, and its marks are the means around their 10% and 90% points. Its count includes its share of the bonds, so a formally empty shell has one too.", "In our tests against measurement (in arXiv:1505.05245 and arXiv:2007.11150), r²SCAN put the d states of Zn and Cd 1.6 to 3.2 eV too high.", "Energies are from the Fermi level, and states are counted down to −12 eV, or −17 for Zn 3d. A shell may have gaps between its marks, so its centre is a mean and needn't be a level. Weight in a distant band can pull a mark far out, and the centre too.", "Densities of states are of both spins, and are converged to about 5%, except beside narrow peaks and in dips. Those at the Fermi level are averaged over about 0.1 eV, so beside a steep edge they take in its tail.", "The rest of the states lies in shells that aren't named, such as most elements' outer s, or in no orbital, as between the atoms. Most metals' empty p shells aren't projected on, so their neighbours' counts and shares take in part of that weight.", "The empty d shell of Ca is projected on for the shares, and not for the counts.", "The d shell of Ca is wide enough to take in part of the neighbours' states, so its weight at the Fermi level can be too high."], "structure": {"cell": {"a": 4.307, "b": 6.146, "c": 12.861}, "sites": [["Ca", "2a", 0, 0, 0], ["Rh", "4h", 0, 0.2254, 0.5], ["Rh", "8l", 0, 0.2641, 0.1746], ["Zn", "2d", 0.5, 0, 0.5], ["Zn", "4i", 0, 0, 0.3299], ["Zn", "4j", 0.5, 0, 0.1601]], "relaxed_in": "r²SCAN", "starting_structure": "a calculated one from the Alexandria database"}, "values": {"filled_shells": {"Rh 4d": {"electrons_per_atom": 8.7, "centre_eV": -1.83, "lower_mark_eV": -4.1, "upper_mark_eV": -0.5}, "Zn 3d": {"electrons_per_atom": 10.0, "centre_eV": -6.69, "lower_mark_eV": -7.0, "upper_mark_eV": -6.0}}, "states_at_the_fermi_level_per_eV_per_atom": 0.51, "mean_states_per_eV_per_atom_in_ranges_from_the_fermi_level": {"−1.5 to 0 eV": 1.38, "−0.3 to 0 eV": 0.84, "0 to 0.3 eV": 0.45, "0 to 1.5 eV": 0.27}, "shares_at_the_fermi_level_percent": {"Rh 4d": 72, "Ca 3d": 3, "Zn 3d": 2, "the rest": 24}, "states_at_the_fermi_level_per_eV_per_atom_of_its_element": {"Ca 3d": 0.16, "Rh 4d": 0.74, "Zn 3d": 0.021}}, "ground_state": {"method": "r²SCAN", "program": "our DFT code", "energy_above_hull_meV_per_atom": 87, "magnetic_order": "none"}, "notes_on_the_results": {"notes": ["Within 1.5 eV of the Fermi level the density of states, per eV and atom and averaged over about 0.1 eV, is highest (1.67) at −0.60 eV. Within 1.5 eV of the Fermi level it is lowest (0.15) at +1.30 eV."]}, "run_times": {"this_property": ["Our DFT code, r²SCAN single point with density of states, 2 runs (12 atoms, 9×9×9 k-mesh, 16×16×16 k-mesh for the density of states): 80 s to 1.9 min each on 16 vCPUs (Intel Xeon).", "Of these, the runs added for the analysis of the shells (methods run: r²SCAN) used 30 vCPU-minutes.", "Of these, the runs added for the analysis of the Fermi level (methods run: r²SCAN) used 21 vCPU-minutes.", "A calculation may also rest on runs that weren't added for it."]}}